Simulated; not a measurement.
{"material": "amorphous TiO₂", "defect": "As in place of Ti", "method": "These results are calculated by density functional theory, in the hybrid HSE06 unless a key names another functional. The film is modelled by 6 periodic cells, with no surface, which were chosen from 8 for a low energy and a wide gap. First the learned potential PET-MAD-S 1.6 quenched them from the melt at about 50 K/ps, with springs to keep hot anions from pairing. r²SCAN then aged each by keeping whichever of over 100 local disturbances lowered it, and r²SCAN+rVV10 relaxed it to zero stress. Plain r²SCAN then relaxed its atoms once more. Each site is a random Ti atom of a cell. The film only relaxes about the defect, and isn't melted or annealed with it, so an impurity that was there during growth may be bonded otherwise. Our plane-wave PAW DFT code relaxed each charge at fixed volume and spin, first in r²SCAN (500 eV) from distorted starts and from the neighbouring charges' structures, and then in HSE06 (450 eV) from the best of those, at Γ. Spin–orbit coupling and zero-point motion are left out. Charged cells have Kumagai and Oba's correction, and vertical levels that of Gake et al., both in our own code, with the film's dielectric constants from perturbation theory in r²SCAN, at Γ in one to three of its cells.", "known_error": "In our tests, mostly on vacancies, H and main-group guests in oxides and nitrides, a site's thermodynamic level in HSE06 moved by 0.05 eV in VASP at the same structures (root mean square), by 0.2 in a cell four times as large, and by 0.2 with 60% more starts, which moved a mean of six sites by 0.1. Most hardly moved, and a few by 1 eV or more. Those starts moved HSE06's vertical levels by 0.4 eV, and formation energies in both HSE06 and r²SCAN by 0.2, apart from two sites in Si₃N₄. Where we compared them, HSE06's gaps of such cells lay from about 1.5 eV under measured ones (SiO₂ and AlN) to about 1 over (Nb₂O₅), so whether a level near an edge is in a real film's gap isn't settled.", "check_against_measurements": "In HSE06, eleven vertical levels in amorphous oxides were 0.9 eV from measured absorption, photoemission and detrapping energies (root mean square), which misses our bar of 0.6, though an absorption also has the attraction that these leave out. The error in a change was 1.2 eV, against 2.1 for predicting none. HSE06's thermodynamic levels in two silicate glasses failed against redox potentials in melts: under 80% of pairs were in order, and changes were worse than predicting none. A melt compensates each charge and these cells don't, and the errors follow the defect's charge, by about 1 eV for each unit.", "definitions": "A level is the Fermi level at which two relaxed charges are equal in energy, whatever barrier lies between them. A vertical level keeps the atoms of its first charge, and has no attraction between electron and hole. Each method's edges are its own highest filled and lowest empty levels of the same cell with nothing added. They can be tail states, and they and the film's own traps can lie on the miscoordinated atoms that a fast quench leaves. U is the level at which a charge gains an electron less that at which it loses one. It is given only at sites where every carrier is on or beside the defect, and the spin on the As changes in both steps with no bond between anions made or broken, so its mean needn't be the difference of the mean levels. A carrier counts as spread if under about half of it lies in a sphere of 15 atoms' volume. So small a cell can't hold a shallow, hydrogen-like state. A state with no unpaired electron is spin-restricted. Each method has its own state of each charge, which is the lowest that it found, except that one with a spread carrier has to be 0.7 eV lower to count, and one with a carrier trapped elsewhere 0.5 eV. Charges that weren't tried can be lower, as the film itself can trap further carriers. A bond is any contact within 0.45 Å of the covalent radii's sum that no third atom bridges at over 80°. Formation energies have the Fermi level at the method's own valence edge, and exchange atoms with black As and ω-Ti. They leave out what the glass itself gained, where undoing the defect shows a gain. If the As held all the change, its formal valence would be the charge plus 4. An atom's spin or share is that in its Voronoi cell.", "charges_tried": ["+1", "0", "−1"], "site": "1 of 6", "place_angstrom": [6.24, 6.41, 10.04], "bonds_of_the_Ti_that_was_there_in_r2scan": "O at 1.79, O at 1.85, O at 1.95, O at 1.98, O at 2.00, O at 2.19 Å", "the_host_cells_atoms_by_number_of_bonds_in_r2scan": {"O": {"2": 14, "3": 55, "4": 3}, "Ti": {"4": 1, "5": 11, "6": 22, "7": 2}}, "structure_before_relaxing_made_from_the_r2scan_host": {"lattice_angstrom": [[10.664, 0.099, 0.021], [0.099, 10.546, 0.112], [0.021, 0.118, 11.075]], "positions_angstrom": {"O1": [8.8, 3.4, 10.56], "O2": [9.72, 7.33, 10.16], "O3": [4.75, 6.49, 8.78], "O4": [3.1, 1.81, 10.62], "O5": [5.94, 9.86, 2.09], "O6": [5.13, 2.06, 8.07], "O7": [6.82, 10.5, 8.27], "O8": [3.29, 4.92, 2.75], "O9": [7.16, 10.32, 5.16], "O10": [10.29, 5.09, 1.02], "O11": [1.79, 2.48, 8.04], "O12": [2.86, 7.14, 7.31], "O13": [4.77, 0.85, 5.67], "O14": [10.26, 10.37, 5.11], "O15": [7.7, 7.9, 4.35], "O16": [4.46, 7.49, 2.28], "O17": [3.17, 9.18, 0.49], "O18": [6.52, 1.99, 11.0], "O19": [8.03, 10.03, 11.21], "O20": [10.56, 7.24, 7.83], "O21": [1.97, 7.42, 9.89], "O22": [2.68, 9.36, 2.98], "O23": [3.44, 0.05, 8.22], "O24": [3.84, 6.53, 4.94], "O25": [1.55, 10.35, 9.68], "O26": [4.18, 1.03, 3.21], "O27": [5.15, 9.0, 4.48], "O28": [8.65, 10.0, 3.05], "O29": [1.54, 6.83, 1.8], "O30": [9.84, 3.79, 7.91], "O31": [1.67, 1.27, 3.7], "O32": [7.6, 3.96, 4.65], "O33": [9.68, 2.14, 3.57], "O34": [9.09, 7.87, 1.73], "O35": [2.23, 4.7, 11.14], "O36": [9.08, 6.11, 3.54], "O37": [8.79, 5.57, 6.03], "O38": [9.51, 9.46, 8.94], "O39": [1.17, 9.17, 7.6], "O40": [0.3, 9.16, 2.86], "O41": [4.83, 3.27, 4.34], "O42": [8.1, 3.45, 1.87], "O43": [4.47, 4.78, 6.66], "O44": [0.3, 9.07, 0.34], "O45": [8.47, 1.62, 6.17], "O46": [6.2, 7.94, 11.08], "O47": [2.41, 3.32, 5.16], "O48": [3.74, 4.14, 9.2], "O49": [6.92, 1.63, 3.42], "O50": [5.19, 10.28, 10.47], "O51": [0.47, 2.68, 10.43], "O52": [5.61, 3.86, 1.54], "O53": [7.49, 5.64, 0.33], "O54": [6.21, 4.44, 9.73], "O55": [10.56, 7.53, 4.98], "O56": [2.18, 8.62, 5.2], "O57": [6.32, 6.72, 5.97], "O58": [9.71, 1.13, 1.04], "O59": [5.24, 8.75, 7.02], "O60": [1.5, 4.92, 8.7], "O61": [6.12, 5.5, 3.34], "O62": [4.41, 6.05, 11.19], "O63": [0.78, 4.79, 3.56], "O64": [0.85, 3.05, 1.94], "O65": [8.29, 8.88, 6.92], "O66": [8.31, 1.38, 9.09], "O67": [10.45, 3.67, 5.52], "O68": [1.2, 5.61, 6.14], "O69": [10.38, 1.09, 7.86], "O70": [7.39, 6.85, 8.74], "O71": [2.15, 0.57, 5.9], "O72": [7.06, 3.81, 7.34], "Ti73": [9.82, 2.92, 1.1], "Ti74": [3.1, 5.91, 9.79], "Ti75": [6.64, 3.42, 3.13], "Ti76": [5.33, 3.8, 8.12], "Ti77": [3.32, 10.65, 10.24], "Ti78": [4.73, 5.55, 1.94], "Ti79": [8.93, 7.76, 8.34], "Ti80": [7.44, 5.97, 4.61], "Ti81": [0.98, 4.05, 7.27], "Ti82": [3.41, 1.68, 4.71], "Ti83": [3.72, 8.1, 3.95], "Ti84": [9.38, 8.11, 3.58], "Ti85": [5.81, 10.7, 3.7], "Ti86": [1.64, 8.59, 1.57], "Ti87": [0.62, 2.85, 3.87], "Ti88": [0.65, 8.61, 9.5], "Ti89": [4.6, 6.89, 6.95], "Ti90": [1.29, 10.05, 4.34], "Ti91": [9.83, 2.5, 9.2], "Ti92": [1.54, 0.41, 7.6], "Ti93": [1.39, 4.95, 1.73], "Ti94": [1.28, 7.54, 6.52], "Ti95": [9.12, 6.42, 0.58], "Ti96": [3.77, 4.58, 4.9], "Ti97": [5.05, 0.29, 7.38], "Ti98": [10.35, 5.62, 4.93], "Ti99": [9.4, 9.91, 1.3], "Ti100": [5.06, 8.83, 0.93], "Ti101": [8.68, 0.77, 4.37], "Ti102": [2.23, 3.2, 9.84], "Ti103": [8.46, 3.6, 6.33], "Ti104": [6.75, 8.65, 5.86], "Ti105": [7.0, 3.58, 0.18], "Ti106": [6.84, 0.49, 10.09], "Ti107": [8.76, 10.77, 7.73], "As108": [6.24, 6.41, 10.04]}}, "gap_in_hse06_ev": 4.27, "gap_in_r2scan_ev": 3.01, "levels": [{"charges": "+1/0", "above_valence_edge_in_hse06_ev": 3.41, "below_conduction_edge_in_hse06_ev": 0.86, "above_valence_edge_in_r2scan_ev": 2.92, "notes_on_hse06": ["Here a carrier lies mainly on the film's atoms beyond the defect's first neighbours at charge 0, in a trap that the film has anyway or that the defect made."]}, {"charges": "0/−1", "above_valence_edge_in_hse06_ev": 3.32, "below_conduction_edge_in_hse06_ev": 0.95, "above_valence_edge_in_r2scan_ev": 2.17, "notes_on_hse06": ["Here a carrier lies mainly on the film's atoms beyond the defect's first neighbours at charge 0, in a trap that the film has anyway or that the defect made."]}, {"charges": "+1/−1", "above_valence_edge_in_hse06_ev": 3.37, "below_conduction_edge_in_hse06_ev": 0.9, "above_valence_edge_in_r2scan_ev": 2.54}], "vertical_levels": [{"from_charge": "−1", "to_charge": "0", "above_valence_edge_in_hse06_ev": 0.8, "below_conduction_edge_in_hse06_ev": 3.47}], "states_in_hse06": [{"charge": "+1", "unpaired_electrons": 0, "lowest_of_the_charges_tried_at_fermi_levels": "below 3.37 eV", "formation_energy_in_r2scan_ev": 4.07, "correction_included_in_hse06_ev": 0.02, "bonds_of_the_added_As": "O at 1.76, O at 1.76, O at 1.83, O at 1.86, O at 1.87, O at 1.88 Å", "unpaired_electrons_tried_in_either_method": [0], "starts": {"HSE06": 1, "r²SCAN": 7}, "largest_force_ev_per_angstrom": 0.016, "relaxed_positions_of_atoms_that_moved_over_0.15_angstrom": {"O5": [5.92, 9.53, 1.88], "O6": [5.07, 2.19, 8.21], "O12": [2.81, 6.94, 7.46], "O13": [4.68, 0.98, 5.86], "O20": [10.36, 7.23, 7.61], "O26": [4.36, 0.84, 3.26], "O46": [6.25, 8.14, 10.47], "O48": [3.68, 4.29, 9.15], "O49": [6.95, 1.57, 3.25], "O53": [7.45, 5.8, 0.25], "O54": [6.18, 4.62, 9.77], "O62": [4.87, 6.4, 11.3], "O65": [8.15, 8.95, 7.02], "O70": [7.45, 6.65, 8.78], "Ti74": [2.8, 6.1, 9.1], "Ti81": [0.9, 3.94, 7.18], "Ti85": [6.0, 10.5, 3.42], "Ti88": [0.62, 8.76, 9.59], "Ti97": [5.01, 0.48, 7.52], "Ti100": [5.01, 8.52, 0.72], "Ti102": [2.26, 3.35, 9.92]}}, {"charge": "0", "unpaired_electrons": 1, "carriers": "some trapped elsewhere in the film", "formation_energy_in_r2scan_ev": 6.99, "bonds_of_the_added_As": "O at 1.77, O at 1.78, O at 1.81, O at 1.83, O at 1.84, O at 1.92 Å", "atoms_with_most_spin": [{"atom": "Ti89", "spin": 0.86, "from_the_added_atom_angstrom": 3.6, "bonds": "O at 1.91, O at 2.02, O at 2.04, O at 2.11, O at 2.13, O at 2.20 Å"}], "other_minima": [{"uncorrected_energy_over_this_in_hse06_ev": 0.06, "unpaired_electrons": 1}], "unpaired_electrons_tried_in_either_method": [1], "starts": {"HSE06": 2, "r²SCAN": 8}, "largest_force_ev_per_angstrom": 0.018, "relaxed_positions_of_atoms_that_moved_over_0.15_angstrom": {"O3": [4.77, 6.67, 8.87], "O12": [2.78, 6.92, 7.51], "O13": [4.72, 0.96, 5.81], "O18": [6.51, 2.12, 10.89], "O20": [10.36, 7.23, 7.66], "O46": [6.11, 7.99, 10.85], "O48": [3.71, 4.29, 9.13], "O53": [7.4, 5.75, 0.28], "O54": [6.22, 4.6, 9.7], "O59": [5.3, 8.91, 7.0], "O62": [4.74, 6.0, 11.24], "O70": [7.33, 6.84, 8.89], "Ti74": [2.85, 6.12, 9.18], "Ti85": [5.89, 10.63, 3.59], "Ti88": [0.61, 8.76, 9.61], "Ti89": [4.68, 6.8, 6.84], "Ti102": [2.26, 3.37, 9.86], "As108": [6.09, 6.39, 10.08]}}, {"charge": "−1", "unpaired_electrons": 0, "carriers": "on or beside the defect", "lowest_of_the_charges_tried_at_fermi_levels": "above 3.37 eV", "formation_energy_in_r2scan_ev": 9.16, "correction_included_in_hse06_ev": 0.0, "bonds_of_the_added_As": "O at 1.74, O at 1.82, O at 1.93, O at 2.14 Å", "other_minima": [{"uncorrected_energy_over_this_in_hse06_ev": 0.23, "unpaired_electrons": 2, "carriers": "some trapped elsewhere in the film"}], "unpaired_electrons_tried_in_either_method": [0, 2], "starts": {"HSE06": 2, "r²SCAN": 19}, "largest_force_ev_per_angstrom": 0.02, "relaxed_positions_of_atoms_that_moved_over_0.15_angstrom": {"O2": [9.86, 7.4, 10.11], "O3": [4.93, 6.19, 8.47], "O6": [5.05, 2.27, 7.92], "O12": [2.86, 6.95, 7.55], "O16": [3.87, 7.58, 2.31], "O17": [3.14, 9.31, 0.6], "O20": [10.5, 7.2, 7.61], "O22": [2.55, 9.46, 3.14], "O29": [1.32, 6.81, 1.71], "O31": [1.53, 1.24, 3.79], "O35": [2.22, 4.46, 11.26], "O41": [4.89, 3.23, 4.11], "O43": [4.53, 4.73, 6.42], "O46": [5.99, 7.42, 12.29], "O47": [2.5, 3.37, 4.86], "O50": [5.28, 10.03, 10.54], "O52": [5.72, 4.18, 1.42], "O53": [7.8, 5.66, 0.1], "O54": [6.32, 4.57, 9.69], "O61": [6.0, 5.48, 3.52], "O62": [4.05, 6.2, 11.02], "O70": [7.71, 6.56, 8.58], "Ti74": [3.08, 6.04, 9.33], "Ti76": [5.27, 4.06, 7.98], "Ti78": [4.74, 5.89, 1.57], "Ti83": [3.63, 8.19, 4.05], "Ti88": [0.7, 8.72, 9.64], "Ti89": [4.65, 6.83, 6.77], "Ti95": [9.35, 6.45, 0.55], "Ti96": [3.85, 4.63, 4.49], "Ti97": [5.06, 0.58, 7.36], "Ti100": [5.02, 8.81, 1.1], "As108": [6.54, 6.37, 9.86]}}]}